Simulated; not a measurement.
{"formula": "Y4IrZn3", "space_group": "P4/mmm", "property": "optical response and colour of a metal", "method": {"name": "r²SCAN", "program": "dft", "known_error": "In our tests on 21 metals, its reflectance near 633 nm missed the measured one by 4 percentage points in the median, but by 19 to 28 in copper, TiN and AuAl₂, and in an earlier test by 38 in VN."}, "notes": ["The spectrum is that of independent particles, without local fields or spin–orbit coupling. The free electrons' damping isn't calculated, but taken as 0.1 eV. The transitions between bands are smeared by 0.1 eV, and their lifetimes, which would smooth peaks and dips, are left out.", "A reflectance is a flat surface's at normal incidence, and the colour is that of its mirror reflection in daylight. They and ε are means over polarisations. The film is free-standing and has that mean ε, and the sunlight is AM1.5G. The sphere is far smaller than the wavelength, and a value for a range is a mean over photon energy.", "The lowest plasmon is taken as the first energy at which ε₁ rises through zero with an ε₂ under 2, or under 5 if that zero is sharp. The strongest peak of energy loss can lie far higher. Over 8 eV ε₁ often grazes zero, so the plasmon can be many eV wide, and another zero could have counted. Its energy hasn't been tested against measurement."], "values": {"unscreened_plasma_energy_of_free_electrons_eV": 4.27, "least_unscreened_plasma_energy_over_polarisations_eV": 3.31, "polarisation_of_plasmon_and_onset": "across c", "lowest_plasmon_eV": 12.85, "interband_onset_eV": null, "reflectance_percent": {"450 nm": 46, "550 nm": 43, "633 nm": 54, "650 nm": 55}, "permittivity_at_633_nm": {"ε1": -3.3, "ε2": 15}, "interband_ε2": {"0.5 eV": 57, "0.75 eV": 20, "1 eV": 12, "1.25 eV": 17, "1.5 eV": 18, "2 eV": 14, "3 eV": 12, "5 eV": 8.1}, "plasmonic_quality_−ε1/ε2_at_633_nm": 0.22, "colour_CIELAB": {"L*": 73, "a*": 6, "b*": 0, "C*": 6}, "sunlight_absorbed_by_an_opaque_piece_percent": 45, "daylight_through_a_10_nm_film_percent": 34, "width_of_hyperbolic_range_eV": 0.0, "absorption_of_a_small_sphere_in_water_um2_per_um3": {"400 to 700 nm": 18, "700 to 1350 nm": 7.6}, "mean_interband_ε2_from_800_to_2500_nm": 20}, "structure": {"cell": {"a": 3.518, "c": 14.147}, "sites": [["Y", "2g", 0, 0, 0.1157], ["Y", "2g", 0, 0, 0.3724], ["Ir", "1c", 0.5, 0.5, 0], ["Zn", "1d", 0.5, 0.5, 0.5], ["Zn", "2h", 0.5, 0.5, 0.2479]], "relaxed_in": "r²SCAN", "starting_structure": "a calculated one from the Alexandria database"}, "ground_state": {"method": "r²SCAN", "program": "dft", "energy_above_hull_meV_per_atom": 33, "magnetic_order": "none"}, "notes_on_the_results": {"notes": ["The free electrons' plasma energy is 4.27 eV (4.7 across c and 3.3 along c). The plasmon is given for light polarised across c, where the crystal conducts best. That polarisation's ε₁ first rises through zero at 1.35 eV, but with an ε₂ of 16 that is too damped to count as a plasmon. The lowest zero that is sharp, or has little loss, is the plasmon at 12.85 eV.", "Up to 8 eV, the mean ε₂ of the transitions between bands has a local peak of 20 at 1.7 eV. For light polarised across c, the ε₂ of the transitions between bands is already over 1 at 0.3 eV, the lowest energy that is looked at, so no onset is given. A clear window, in which it stays under 1 just above the plasmon, is looked for only where the plasmon lies under 5 eV.", "At 633 nm, depending on the polarisation, it reflects 53% across c and 55% along c, a contrast of 2 points.", "The absorption of a small sphere of it in water has no strong, clear peak between 0.5 and 5 eV, but rises to 66 μm² per μm³ by 5 eV. The sphere's plasmon needs ε₁ near −3.5 and a small ε₂.", "From 3.00 eV to 3.68 eV, ε₁ is negative for one polarisation and positive for another, and that is the widest of several such stretches. But to count as hyperbolic it has to be larger in size than ε₂ in both, and no such range is 0.05 eV wide. Within that stretch it comes nearest at 3.47 eV, where ε is −0.62 + 11i across c and 0.58 + 11i along c."]}, "run_times": {"this_property": ["r²SCAN single point with independent-particle optics (8 atoms, 324 k-points, 162-point k-mesh for the optics, 126 bands, k·p interpolation between the k-points): 68 s on 4 vCPUs (AMD EPYC)."]}}